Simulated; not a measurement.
{"formula": "LaPd5Sn2", "space_group": "Immm", "property": "Bader charges", "method": {"name": "r²SCAN, with Bader's analysis of the density", "program": "our DFT code", "known_error": "In our tests on over 100 crystals, our DFT code's and VASP's mean charges of an element differed by 0.01 e in the median, and by about 0.3 e at most, in perchlorates, where our DFT code's match a calculation with all the electrons."}, "notes": ["Sites are numbered by element in the order of the structure's list, and are given only where an element's atoms differ by 0.05 e or more.", "A Bader charge is not an oxidation state: in a salt it's usually smaller, and in an alloy it also counts how the atoms share the space.", "Our own script averages the atoms' charges, and gives any maximum of the density on a bond between two like atoms of a non-metal or metalloid to those atoms.", "Electrons between the atoms, as in an electride, count as an atom's unless the density has a maximum there.", "The values leave out spin–orbit coupling."], "values": {"mean_charges_e": {"La": 1.56, "Pd": -0.56, "Sn": 0.62}, "charges_of_unlike_sites_e": {"Pd1": -0.45, "Pd2": -0.59}, "mean_basin_volumes_Å3": {"La": 20.0, "Pd": 19.5, "Sn": 20.2}}, "structure": {"cell": {"a": 4.317, "b": 5.82, "c": 12.571}, "sites": [["La", "2a", 0, 0, 0], ["Pd", "2d", 0.5, 0, 0.5], ["Pd", "8l", 0, 0.2345, 0.3833], ["Sn", "4j", 0.5, 0, 0.2859]], "relaxed_in": "r²SCAN", "starting_structure": "a calculated one from the Alexandria database"}, "ground_state": {"method": "r²SCAN", "program": "our DFT code", "energy_above_hull_meV_per_atom": 79, "magnetic_order": "none"}, "run_times": {"this_property": ["Our DFT code, r²SCAN single point with Bader charges (8 atoms, 576 k-points): 26 s on 4 vCPUs (AMD EPYC)."]}}